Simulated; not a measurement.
{"film": "amorphous In–Ge oxide (In:Ge = 5:1)", "defect": "a proton", "series": "Protons in whole cells of amorphous oxides, from film to film", "method": "Plane-wave PAW DFT in our DFT code, at the one k-point (¼, ¼, ¼) and at the film's own fixed lattice. r²SCAN found the structures, with the middle of a smooth cutoff at 330 eV in the searches and then at 540 eV. HSE06, DD-PBE0 and HISS are single points at those structures, at 510 eV. DD-PBE0 has 1/ε∞ = 0.26 of exact exchange, by the film's calculated ε∞, and HISS is a double range-separated hybrid. An even number of electrons was relaxed without spin, and then tested for a lower magnetic state in r²SCAN, but not in the hybrids. \"HSE06, relaxed\" has each structure converged again in HSE06. The search alone was at the k-point (½, ½, ½). A site is named by the metals about its O in the perfect film. The proton was relaxed from three starts on every O, and from more on the lower ones, with no anneal of the film. The hydride was relaxed in holes throughout the cell, and again about the lowest. A minimum or a hop wasn't kept if its atoms that move over 0.5 Å are 20 or more, and form a chain across the cell, and so join their own images. A glass can relax for good when it's disturbed. So at low or limiting minima the defect was undone and the film relaxed, and any gain of over 0.05 eV was added back there, and at each minimum that is nearer to that film than to the first. That test can miss a gain, so a low site may still owe some of its depth to one. It can also find a gain that a form hadn't taken, which puts that form too high. At −1, H was also searched throughout the cell as a hydroxyl beside two electrons that metals trap, mostly by drawing two metals together as the O between them made way, or by making room for a lone pair on any Sn, Sb or Ge. That search was at (¼, ¼, ¼), and passed over any form whose undoing left the glass itself lower. Each such form has its own correction for images. It had no hops, so how fast it arises is unknown. Hops between those minima were then tried in rounds, the likeliest to carry the flow first, by nudged elastic bands or from guessed saddles, and each saddle was converged and relaxed down both sides. It gets the lesser of their gains, and lies no lower than either. A converged elastic band also joins its own ends, at its top, and a low one that failed to was run longer, with twice the images. A band can step over a narrow saddle or a gain, or pass through a minimum or a hop that spans the cell, and so may join its ends too low. The search paired only minima whose O lie within 3.5 Å in the perfect film, and tried at most two hops between two O. But the film can shift two O together, so a last stage also allowed pairs whose O lie further apart, and any hop that was guessed to be low. It tried those that were likely to lower the way across, in up to six rounds. The long-range barrier is the top of the lowest way that was found from a site to its own periodic image, over the cell's lowest site, without the zero-point energy. The diffusivity D is that of one defect in equilibrium on the whole periodic network, as the mean of three axes. The search aims at the lowest way in any direction, so D is often that of one channel, which repeats from cell to cell. Rates are from harmonic transition-state theory with quantum modes and no thermal expansion, times Skodje and Truhlar's tunnelling factor for a parabolic barrier. A prefactor is one saddle's rate divided by exp(−barrier/kT), so it includes the zero-point energy, which the barrier leaves out. Every method's rate has r²SCAN's prefactor, in which any other mode within 15 cm⁻¹ of zero counts as 15. The modes are the whole cell's, at the search's settings. A site's share of the time includes its vibrations' free energy, and a rate from the lowest site counts only for that site's share. Only the sites and saddles that matter most were converged at 540 eV, and have their own hybrids and modes. The rest keep the search's energies, moved as those moved on average, though a hybrid can reorder them by a few tenths of an eV. A step's free energy is never taken as lower than that of either end. Where unconverged minima more than halved D in that way, the weightiest were converged too. A missed hop would make D too low, and a missed deeper site too high. A real film also has rarer and deeper sites than one cell, and other defects that trap, so fewer defects should move more slowly there. A formation energy has the Fermi level at the same method's conduction edge, with the atoms at rest, counts O from ½O₂ and H from ½H₂, and has Kumagai and Oba's correction for a charge's images, as the mean over the cell's converged structures at that charge. The level is the Fermi level at which the lowest forms that were found at the two charges tie, wherever they lie in the cell. It's counted from that edge, so one in the gap is negative. D at the edge is for the Fermi level at the conduction edge, if the proton freely becomes the cell's lowest hydride or, where that was searched, its lowest hydroxyl beside two trapped electrons, which are assumed not to move. It counts H's own three modes in each. A hydride can in fact hop, which may raise it by several decades where the (+1/−1) level is in the gap, while a lower form at −1 would lower it. A metal counts as bonded to O and to H within 2.65 and 2.45 Å for In and 2.35 and 2.1 Å for Ge. A bond to O is broken or made if it passes that by 0.15 Å on both sides.", "film's_making": "The film is modelled by 6 cubic and periodic cells of 155 atoms, with no surface and no hydrogen of their own. They're fully oxidised (In at +3, Ge at +4), so no cation dopes them, and they have no carriers. A learned potential cooled each from a melt, at 30 K/ps from 1,900 to 700 K, at no pressure. Its cations began mixed at random, and cells so small can't show whether they would separate. 1 more of this film's cells was dropped for beginning to crystallise. r²SCAN relaxed the cells to zero pressure, though a cube keeps a shear stress, mostly of 1 to 2 GPa, and aged them: it put a vacancy (neutral, and +2) or a proton at each O, or a hydride beside each metal atom, relaxed, undid that and relaxed again, and kept forms that were over 0.04 eV lower with no O–O or metal–metal bond. A wider search can still find lower ones. A sputtered or ALD film isn't made so, and its structure may differ.", "known_errors": "The following tests are of the same methods in amorphous In–Ga–Zn oxides, and not in this film. In six cells of different compositions, r²SCAN's search went on with more starts at every O and about 70% more hops, but within its limits on which minima it pairs. That moved the barrier by at most 0.04 eV (3%), and D at 300 °C by at most 0.4 of a decade. An anneal by a learned potential, of 32 ps at up to 900 K, then led to a deeper site in two, by 0.12 and 0.18 eV (9 and 15% of the barrier, and about a decade in D), or in all six, by up to 0.5, if changes that span the cell count. In 14 cells the lowest site and the two weightiest saddles were converged again in a cell eight times as large, in r²SCAN at the lower cutoff and with no new search. The heights of 27 saddles moved by 0.12 eV (root mean square; 9% of the mean barrier), and by up to 0.3, while 1 didn't converge. None of those cells was of lowered density. Some of a site's depth in a hybrid may be a gain of the film's that r²SCAN lacks. The remaining tests were of single hops in such films. At the full cutoff and with opposite finite differences, 12 hops' r²SCAN prefactors moved by 0.08 of a decade (root mean square; 20%), but the harmonic approximation itself wasn't tested. At the same structures, 31 r²SCAN barriers differed in VASP by 0.05 eV (root mean square; 6%). Against the RPA at the same structures, 36 barriers of defects with H were on average 12% lower in r²SCAN, and 7 to 8% in HSE06 and DD-PBE0, while HISS's scattered by 12%. For 24 of bare vacancies, the root mean square difference was 5% in HSE06 and DD-PBE0, 10% in r²SCAN and 14% in HISS.", "lab_check": "Nothing that this method gives for defects in this film has been checked against measurements. Against six measured amorphous oxides with Sn or Mg, HSE06's gaps were on average 31% too narrow, and HISS's and DD-PBE0's 12 and 15% off (root mean squares). What follows is of the same method in oxides of In, Ga and Zn alone. For H⁺ in crystalline In₂O₃, HSE06's diffusivity at 450 °C was 6 times the measured one, within our bar of 30 times, but its activation energy was 44% (0.21 eV) too high, which misses our bar of 25%. In amorphous InGaZnO₄, HSE06's diffusivity (a geometric mean of eight cells) was off from four measured ones by a factor of 12 (from the logarithms' root mean square), within the bar of 30, being about 12 times too low at 100 °C and 19 times too high at 400. Its activation energy was 54% (0.44 eV) over the slope through those four, which misses the bar of 25%, and the other methods' were 46 to 68% over. The search was widened after the first comparison, in which HSE06 had a factor of 14 and 61%. The four are from one study, by way of a later paper's figure, of films rich in H whose ratio we took to be 1:1:1, and don't lie on one line: deuterium's slope up to 200 °C is 0.89 eV, and H's from 300 °C is 1.29. In crystalline ZnO, where we set no bar as measured slopes disagree, HSE06's diffusivity at 300 °C was about 85 times two measured ones, which traps may lower. Models of films' anneals and transistors' drift that were built on like calculations have missed their tests against measurements.", "cell": {"name": "cell 6", "atoms": "In50 Ge10 O95", "side_Å": 12.7, "film's_density_g/cm³": 6.45, "defects_per_cm³": "5e+20"}, "search": "426 relaxations and 369 tried hops (9 of them in the last stage) gave 335 minima and 277 saddles that were kept. Of those, 6 sites and 19 tops were converged at 540 eV and kept, which in r²SCAN at 300 °C have 100% of the defect's time and 61% of the resistance. The main ones are given.", "lowest_sites": [{"site": "O 78 (In3)", "hydrogen": [{"nearest_O_Å": 0.983, "next_O_Å": 1.76, "between_those_O_Å": 2.71, "nearest_O's_metals": "In at 2.16 Å (6 O), In at 2.22 Å (6 O), In at 2.24 Å (6 O)", "Bader_charge_e": 0.62}], "film's_change": {"furthest_move": "O by 0.14 Å"}, "over_the_lowest_eV": {"r²SCAN": 0.0, "HSE06": 0.0, "DD-PBE0": 0.0, "HISS": 0.0, "HSE06, relaxed": 0.0}, "share_of_the_defect's_time_in_r²SCAN": {"100 °C": "0%", "400 °C": "0%"}}, {"site": "O 112 (In3)", "hydrogen": [{"nearest_O_Å": 1.011, "next_O_Å": 1.53, "between_those_O_Å": 2.52, "nearest_O's_metals": "In at 2.17 Å (5 O), In at 2.29 Å (6 O), In at 2.30 Å (6 O)", "Bader_charge_e": 0.62}], "film's_change": {"furthest_move": "In by 0.29 Å"}, "over_the_lowest_eV": {"r²SCAN": 0.02, "HSE06": 0.03, "DD-PBE0": 0.03, "HISS": 0.07, "HSE06, relaxed": 0.01}, "share_of_the_defect's_time_in_r²SCAN": {"100 °C": "1%", "400 °C": "1%"}}, {"site": "O 112 (In3)", "hydrogen": [{"nearest_O_Å": 1.021, "next_O_Å": 1.52, "between_those_O_Å": 2.51, "nearest_O's_metals": "In at 2.18 Å (5 O), In at 2.26 Å (6 O), In at 2.30 Å (6 O)", "Bader_charge_e": 0.63}], "film's_change": {"furthest_move": "O by 0.77 Å", "move_over_0.5_Å": "1 O", "bonds_broken": "2 In–O", "bonds_made": "2 In–O and 1 Ge–O"}, "over_the_lowest_eV": {"r²SCAN": 0.03, "HSE06": 0.18, "DD-PBE0": 0.19, "HISS": 0.39, "HSE06, relaxed": 0.01}, "share_of_the_defect's_time_in_r²SCAN": {"100 °C": "83%", "400 °C": "73%"}, "notes": ["Converging it again in HSE06 moved an atom by 0.8 Å, to the same structure as another site, so the two count once in relaxed HSE06."]}], "lowest_way_across_in_r²SCAN": {"steps": 36, "sites": "O 92 (In4), O 126 (In3), O 91 (In3), O 108 (In4), O 94 (In3), O 65 (In4), O 123 (In4), O 73 (In3), O 81 (In4), O 143 (In4), O 105 (In3), O 118 (In3), O 113 (In3), O 96 (In2Ge), O 104 (In4), O 112 (In3), O 132 (In3), O 92 (In4)"}, "limiting_steps": [{"step": "the proton moves to another O", "top": "a saddle", "sites": ["In3", "In4"], "H_moves_Å": 3.01, "film's_change": {"furthest_move": "In by 0.55 Å", "move_over_0.5_Å": "2 In", "bonds_broken": "2 In–O", "bonds_made": "1 In–O"}, "hydrogen": [{"nearest_O_Å": 1.128, "next_O_Å": 1.32, "between_those_O_Å": 2.42, "nearest_O's_metals": "Ge at 1.78 Å (4 O), In at 2.12 Å (5 O)", "Bader_charge_e": 0.63}], "atoms_within_3.5_Å_of_the_moving_H_xyz": "H 0.00 0.00 0.00; O 0.39 0.89 -0.57; O -0.18 -1.22 0.47; In 1.50 -0.93 1.70; In 0.47 -0.17 -2.40; O -1.99 1.18 0.94; In -2.15 -0.86 1.10; Ge 0.41 2.67 -0.55; O -1.17 -1.45 -2.06; O 2.88 0.17 0.43; O 2.16 -1.41 -1.92; O 1.18 0.83 2.90", "imaginary_wavenumber_cm⁻¹": 652, "over_the_lowest_site_eV": {"r²SCAN": 1.08, "HSE06": 1.07, "DD-PBE0": 1.08, "HISS": 1.11, "HSE06, relaxed": 1.06}, "prefactor_from_r²SCAN's_lowest_site_THz": {"100 °C": 1100.0, "200 °C": 500.0, "300 °C": 310.0, "400 °C": 230.0}, "share_of_the_network's_resistance_in_r²SCAN": {"100 °C": "15%", "400 °C": "7%"}}, {"step": "the proton moves to another O", "top": "a saddle", "sites": ["In3", "In2Ge"], "H_moves_Å": 1.51, "film's_change": {"furthest_move": "O by 0.45 Å", "bonds_broken": "2 In–O and 1 Ge–O", "bonds_made": "2 In–O"}, "hydrogen": [{"nearest_O_Å": 1.177, "next_O_Å": 1.3, "between_those_O_Å": 2.47, "nearest_O's_metals": "Ge at 1.80 Å (4 O), In at 2.33 Å (6 O)", "Bader_charge_e": 0.6}], "atoms_within_3.5_Å_of_the_moving_H_xyz": "H 0.00 0.00 0.00; O 0.01 0.42 -1.10; O 0.19 -0.34 1.25; Ge 1.14 1.79 -0.80; In -1.03 1.40 1.79; In 0.66 -1.73 -1.73; O -1.22 -2.12 -0.70; O 0.68 2.30 0.84; In 2.34 -0.49 1.27; O -2.56 0.55 0.68; O 2.64 0.88 -0.51; O 1.68 -2.33 0.19; In -0.12 -2.48 1.50; In -3.09 -1.49 0.27", "imaginary_wavenumber_cm⁻¹": 794, "over_the_lowest_site_eV": {"r²SCAN": 1.06, "HSE06": 1.12, "DD-PBE0": 1.14, "HISS": 1.31, "HSE06, relaxed": 1.11}, "prefactor_from_r²SCAN's_lowest_site_THz": {"100 °C": 1700.0, "200 °C": 720.0, "300 °C": 430.0, "400 °C": 310.0}, "share_of_the_network's_resistance_in_r²SCAN": {"100 °C": "11%", "400 °C": "11%"}}, {"step": "the proton moves to another O", "top": "a saddle", "sites": ["In3", "In3"], "H_moves_Å": 1.33, "film's_change": {"furthest_move": "O by 0.65 Å", "move_over_0.5_Å": "2 O", "bonds_broken": "2 In–O", "bonds_made": "1 In–O"}, "hydrogen": [{"nearest_O_Å": 1.225, "next_O_Å": 1.25, "between_those_O_Å": 2.46, "nearest_O's_metals": "In at 2.07 Å (6 O), In at 2.13 Å (5 O)", "Bader_charge_e": 0.6}], "atoms_within_3.5_Å_of_the_moving_H_xyz": "H 0.00 0.00 0.00; O -1.13 0.41 -0.23; O 1.05 -0.66 0.18; In -0.28 -2.14 -0.63; O -0.99 -1.89 1.36; O 0.96 0.35 -2.42; O 0.52 1.05 2.41; In 2.54 0.25 -1.00; In 0.77 -1.13 2.39; In 0.72 2.56 0.87; In -2.50 -0.16 1.30; In -1.63 0.67 -2.22; O -1.39 -1.49 -2.56; O 2.46 2.18 -0.25; O 0.09 3.22 -1.13", "imaginary_wavenumber_cm⁻¹": 1050, "over_the_lowest_site_eV": {"r²SCAN": 1.17, "HSE06": 1.23, "DD-PBE0": 1.25, "HISS": 1.4, "HSE06, relaxed": 1.2}, "prefactor_from_r²SCAN's_lowest_site_THz": {"100 °C": 10000.0, "200 °C": 3700.0, "300 °C": 2000.0, "400 °C": 1400.0}, "share_of_the_network's_resistance_in_r²SCAN": {"100 °C": "11%", "400 °C": "7%"}}, {"step": "the proton turns on its O", "top": "a saddle", "sites": ["In4"], "H_moves_Å": 2.19, "film's_change": {"furthest_move": "In by 0.42 Å", "bonds_broken": "1 In–O", "bonds_made": "1 In–O"}, "hydrogen": [{"nearest_O_Å": 0.961, "next_O_Å": 2.15, "between_those_O_Å": 2.82, "nearest_O's_metals": "In at 2.15 Å (6 O), In at 2.17 Å (6 O)", "Bader_charge_e": 0.56}], "atoms_within_3.5_Å_of_the_moving_H_xyz": "H 0.00 0.00 0.00; O -0.33 0.07 0.90; O -0.31 1.43 -1.57; O 1.58 -1.31 -0.78; In -1.62 -0.21 -1.66; In 1.40 0.92 1.84; In 2.02 0.52 -1.71; O -1.76 -2.03 -0.81; In 0.18 -2.87 -0.54; O 2.60 1.38 0.15; In -1.89 0.58 2.31; In -1.42 2.80 -0.21; O 0.44 3.09 0.94; O -2.97 1.20 -0.72", "imaginary_wavenumber_cm⁻¹": 634, "over_the_lowest_site_eV": {"r²SCAN": 1.13, "HSE06": 1.3, "DD-PBE0": 1.32, "HISS": 1.57, "HSE06, relaxed": 1.29}, "prefactor_from_r²SCAN's_lowest_site_THz": {"100 °C": 42000.0, "200 °C": 30000.0, "300 °C": 26000.0, "400 °C": 24000.0}, "share_of_the_network's_resistance_in_r²SCAN": {"100 °C": "5%", "400 °C": "1%"}, "sets_the_barrier_in": ["r²SCAN"]}, {"step": "the proton moves to another O", "top": "a saddle", "sites": ["In3", "In4"], "H_moves_Å": 3.12, "film's_change": {"furthest_move": "O by 0.72 Å", "move_over_0.5_Å": "1 O", "bonds_broken": "2 In–O"}, "hydrogen": [{"nearest_O_Å": 1.203, "next_O_Å": 1.23, "between_those_O_Å": 2.41, "nearest_O's_metals": "In at 2.06 Å (6 O), In at 2.16 Å (6 O), In at 2.33 Å (6 O)", "Bader_charge_e": 0.59}], "atoms_within_3.5_Å_of_the_moving_H_xyz": "H 0.00 0.00 0.00; O -1.10 -0.14 0.48; O 1.11 0.45 -0.30; In -0.20 1.66 1.28; In 1.64 -1.69 -0.19; In -1.90 -0.61 -1.36; O -0.22 -2.29 -1.08; O 0.79 -1.95 1.89; O -0.37 2.75 -0.66; O 1.31 0.80 2.57; In 1.44 2.10 -1.71; O -0.70 -0.53 -3.05; O -2.28 2.01 1.46; In 3.06 0.99 1.35; In -2.88 -0.14 1.97", "imaginary_wavenumber_cm⁻¹": 979, "over_the_lowest_site_eV": {"r²SCAN": 1.22, "HSE06": 1.22, "DD-PBE0": 1.23, "HISS": 1.28, "HSE06, relaxed": 1.21}, "prefactor_from_r²SCAN's_lowest_site_THz": {"100 °C": 3600.0, "200 °C": 1400.0, "300 °C": 830.0, "400 °C": 580.0}, "share_of_the_network's_resistance_in_r²SCAN": {"100 °C": "0%", "400 °C": "2%"}, "sets_the_barrier_in": ["DD-PBE0", "HISS", "HSE06, relaxed"]}, {"step": "the proton turns on its O", "top": "a saddle", "sites": ["In4"], "H_moves_Å": 1.64, "film's_change": {"furthest_move": "O by 0.57 Å", "move_over_0.5_Å": "2 O", "bonds_broken": "4 In–O", "bonds_made": "4 In–O"}, "hydrogen": [{"nearest_O_Å": 0.971, "next_O_Å": 1.98, "between_those_O_Å": 2.84, "nearest_O's_metals": "In at 2.13 Å (5 O), In at 2.24 Å (6 O), In at 2.62 Å (6 O)", "Bader_charge_e": 0.57}], "atoms_within_3.5_Å_of_the_moving_H_xyz": "H 0.00 0.00 0.00; O 0.54 -0.59 0.56; O -1.58 0.20 -1.17; O 0.93 1.81 -0.74; In 0.29 0.27 -2.15; In -0.72 -0.16 2.22; O -1.92 -1.61 1.33; In 2.52 -1.42 -0.08; O 2.36 -0.17 -1.93; O -0.50 1.88 2.47; In -0.35 -3.03 0.90; In -2.15 -1.79 -1.56; O 1.24 -2.98 -0.50; In 1.76 1.80 2.11; O 3.16 0.73 0.76; O -0.42 -1.62 -2.89; O 1.34 0.01 3.16", "imaginary_wavenumber_cm⁻¹": 487, "over_the_lowest_site_eV": {"r²SCAN": 1.32, "HSE06": 1.23, "DD-PBE0": 1.23, "HISS": 1.18, "HSE06, relaxed": 1.11}, "prefactor_from_r²SCAN's_lowest_site_THz": {"100 °C": 330.0, "200 °C": 370.0, "300 °C": 390.0, "400 °C": 410.0}, "share_of_the_network's_resistance_in_r²SCAN": {"100 °C": "0%", "400 °C": "0%"}, "sets_the_barrier_in": ["HSE06"]}], "long-range_barrier_eV": {"r²SCAN": 1.14, "HSE06": 1.23, "DD-PBE0": 1.23, "HISS": 1.28, "HSE06, relaxed": 1.21}, "its_range_across_methods": {"eV": 0.15, "percent_of_their_mean": 12}, "that_barrier_plus_the_lowest_site's_formation_energy_eV": {"r²SCAN": -0.44, "HSE06": -0.21, "DD-PBE0": 0.13, "HISS": 0.19, "HSE06, relaxed": -0.18}, "level_(+1/−1)_between_the_lowest_forms,_with_H⁻_alone_at_−1,_from_the_conduction_edge_eV": {"r²SCAN": 1.39, "HSE06": 1.27, "DD-PBE0": 0.93, "HISS": 0.88, "HSE06, relaxed": 1.23}, "that_level_with_the_lower_of_H⁻_and_a_hydroxyl_beside_two_trapped_electrons_eV": {"r²SCAN": 1.19, "HSE06": 1.08, "DD-PBE0": 0.75, "HISS": 0.85, "HSE06, relaxed": 1.01}, "methods_agree_on_that_one's_sign": true, "diffusivity": {"100 °C": {"log10_of_D_in_cm²/s": {"r²SCAN": -16.4, "HSE06": -15.7, "DD-PBE0": -15.9, "HISS": -17.4, "HSE06, relaxed": -15.5}, "range_in_decades": 1.9, "log10_of_D_at_the_edge": "the same", "proton's_over_deuteron's_in_r²SCAN": 2.7}, "200 °C": {"log10_of_D_in_cm²/s": {"r²SCAN": -13.6, "HSE06": -12.7, "DD-PBE0": -12.8, "HISS": -13.8, "HSE06, relaxed": -12.3}, "range_in_decades": 1.5, "log10_of_D_at_the_edge": "the same", "proton's_over_deuteron's_in_r²SCAN": 2.1}, "300 °C": {"log10_of_D_in_cm²/s": {"r²SCAN": -11.8, "HSE06": -10.9, "DD-PBE0": -10.9, "HISS": -11.4, "HSE06, relaxed": -10.5}, "range_in_decades": 1.4, "log10_of_D_at_the_edge": "the same", "proton's_over_deuteron's_in_r²SCAN": 1.8}, "400 °C": {"log10_of_D_in_cm²/s": {"r²SCAN": -10.5, "HSE06": -9.7, "DD-PBE0": -9.7, "HISS": -9.8, "HSE06, relaxed": -9.2}, "range_in_decades": 1.3, "log10_of_D_at_the_edge": "the same", "proton's_over_deuteron's_in_r²SCAN": 1.7}}, "Arrhenius_fit_of_D": {"activation_energy_eV": {"r²SCAN": 0.98, "HSE06": 1.0, "DD-PBE0": 1.02, "HISS": 1.26, "HSE06, relaxed": 1.04}, "log10_of_D0_in_cm²/s": {"r²SCAN": -3.2, "HSE06": -2.2, "DD-PBE0": -2.0, "HISS": -0.4, "HSE06, relaxed": -1.4}}, "notes": ["The defect was undone at 78 minima of charge +1, and the film gained under 0.05 eV at each."], "run_times": ["rough r²SCAN relaxations of a search, in our DFT code, 84 runs (155 atoms): 32 to 375 s each on 4 vCPUs (AMD EPYC, AMD EPYC 9755, Intel Xeon).", "rough r²SCAN searches for saddles, from guesses or nudged elastic bands, with their descents, in our DFT code, 368 runs (156 atoms): 86 to 2,567 s each on 4 vCPUs (AMD EPYC, AMD EPYC 9755, Intel Xeon).", "r²SCAN relaxation and single point, in our DFT code, 7 runs (156 atoms): 221 to 888 s each on 8 vCPUs (AMD EPYC, AMD EPYC 9755, Intel Xeon).", "single points in HSE06, DD-PBE0, HISS, with the search for lower states, in our DFT code, 25 runs (156 atoms): 36 to 78 s each on one H100.", "HSE06 relaxation and single point, in our DFT code, 7 runs (156 atoms): 21 to 26 s each on one H100.", "the whole cell's rough r²SCAN force constants, by finite differences, in our DFT code, 24 runs (156 atoms): 111 to 192 s each on one H100.", "r²SCAN saddle search and single point, in our DFT code, 18 runs (156 atoms): 238 to 731 s each on 8 vCPUs (AMD EPYC, AMD EPYC 9755, Intel Xeon).", "HSE06 saddle search and single point, in our DFT code, 18 runs (156 atoms): 27 to 45 s each on one H100.", "the molecule H₂ in each method, in our DFT code (2 atoms): 46 s on one H200."]}